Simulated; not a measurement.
{"formula": "TbZnSn", "space_group": "P6_3/mmc", "property": "phonon-limited electrical resistivity", "method": {"name": "Harmonic phonons and their coupling to the electrons by linear response in r²SCAN, without spin–orbit coupling, and then the Boltzmann equation, whose result our own script scales to the converged plasma energy", "program": "our DFT code", "known_error": "In our tests it gave 0.35 to 1.6 times the measured resistivities of 37 compounds, and typically 0.85 times, but no crystal in those tests has 4f moments."}, "notes": ["The mesh of phonons stands for a supercell 13 Å wide. The electrons' smearing of 0.4 eV, with which the phonons were calculated, can hide a weak charge-density wave. For the sums over the Fermi surface, the phonons and their coupling were interpolated onto a much denser mesh.", "The resistivity that is given without an axis is the inverse of the conductivity's mean over directions, the mean free path is a mean too, and the plasma energy a root mean square.", "The 4f moments of Tb, which would scatter the carriers too, are left out.", "In our tests on 20 superconductors, λ in r²SCAN was typically 1.5 times the value inferred from experiment.", "The remaining notes are on the crystal's structure and ground state.", "Tb is calculated as trivalent, with its 4f electrons held in the core, so their moment and levels are left out. Its PAW file is pslibrary's, regenerated with an added f projector that was set by agreement with VASP.", "The ground state's values with spin–orbit coupling are our DFT code's without it, plus the changes that VASP finds in r²SCAN, since our DFT code can't add it with our PAW files that hold 4f electrons in the core."], "caution": "Some of these results are doubtful; see the notes after them.", "values": {"resistivity_300K_microohm_cm": 30, "resistivity_by_axis_300K_microohm_cm": {"a": 24, "c": 60}, "resistivity_rise_300K_percent_per_K": 0.35, "resistivity_77K_microohm_cm": 5.6, "resistivity_of_8nm_wire_along_best_of_three_axes_300K_microohm_cm": 63, "current_weighted_mean_free_path_300K_nm": 18, "drude_lifetime_300K_fs": 30, "electronic_thermal_conductivity_by_wiedemann_franz_300K_W_per_m_K": 24, "plasma_energy_eV": 2.3, "plasma_energy_by_axis_eV": {"a": 2.6, "c": 1.6}, "root_mean_square_fermi_speed_1e6_m_per_s": 0.56, "states_of_both_spins_at_fermi_level_per_eV_per_atom": 0.15, "electron_phonon_coupling_lambda": 0.13, "transport_electron_phonon_coupling": 0.14, "phonon_energy_below_which_half_of_the_transport_coupling_lies_meV": 13, "phonon_energy_below_which_half_of_the_resistivity_at_77K_lies_meV": 13}, "structure": {"cell": {"a": 4.46, "c": 16.099}, "sites": [["Tb", "2a", 0, 0, 0], ["Tb", "2b", 0, 0, 0.25], ["Zn", "4f", "1/3", "2/3", 0.161], ["Sn", "4f", "1/3", "2/3", 0.6146]], "relaxed_in": "r²SCAN", "starting_structure": "a calculated one from the Materials Project"}, "ground_state": {"method": "r²SCAN", "program": "our DFT code", "energy_above_hull_meV_per_atom": 0, "magnetic_order_without_4f_moments": "none"}, "notes_on_the_results": {"notes": ["In μΩ cm, the resistivity is 1207 times the transport coupling, λ_tr, over the square of the plasma energy in eV, times 0.97 for how fully 300 K excites the phonons, and times 1.01 for the rest: the current favours the states that scatter least, and the bands change within kT of the Fermi level. The rise with temperature and the value at 77 K are by Ziman's formula, which at 77 K lay 10 to 80% above the full Boltzmann equation in our tests.", "The wire is a square one along a, the best of three directions at right angles, whose walls scatter every electron diffusely. Wires in other directions may differ: in our two tests on cubic metals, they gave up to 7% more in NiAl, and about twice as much in ReO₃.", "The mean free path isn't scaled to the converged plasma energy, and its convergence with the mesh for the Fermi surface wasn't checked. With an eighth of the points on the mesh for the Fermi surface, the resistivity comes out within 1%, and the wire's differs by 1%. The full mesh's density of states is within 3% of the converged one. The phonons' own mesh wasn't refined. The phonons were calculated directly at none of the wavevectors that would double the primitive cell, so an instability there could be missed."]}, "run_times": {"this_property": ["Our DFT code, r²SCAN single point, 2 runs (12 atoms): 6 s (50 k-points) and 21 s (363 k-points) on 4 vCPUs (Intel Xeon).", "Our DFT code, r²SCAN relaxation (12 atoms, 243 k-points, 2 steps): 7 s on 16 vCPUs (Intel Xeon).", "Our DFT code, r²SCAN DFPT electron–phonon coupling with its ground state, Boltzmann resistivity and Eliashberg equations (12 atoms, 72 k-points, 9-point q-mesh, 1,944-point fine k- and q-mesh): 38 min on 60 vCPUs (Intel Xeon).", "Together these used 38 vCPU-hours."]}}